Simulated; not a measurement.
{"formula": "MgInAlTe4", "space_group": "I-4", "property": "point defect", "of": {"defect": "Mg vacancy"}, "method": {"name": "r²SCAN+rVV10 supercell at one k-point, searched from several starting structures in PBEsol, corrected for its size, and set against HSE06's band edges", "program": "VASP 6.6.1, with our DFT code for the band edges and the permittivity, and pydefect 0.10.1 for the correction", "known_error": "This sort of defect wasn't checked systematically, but donors' levels deeper than 0.1 eV were 0.4 eV from measured ones on average, and anion vacancies' 0.6 eV, and localised holes were up to 0.8 eV too deep; formation energies were 0.5 eV off for Schottky and Frenkel pairs, nearly all in halides, and a like calculation of neutral oxygen vacancies was 0.8 eV off."}, "notes": ["Charges from +4 to −2 were calculated, in a supercell of 56 atoms whose images lie 12.4 Å apart. There, at one mean-value k-point, away from Γ, VASP relaxed 32 defect structures with PBEsol, and then, with r²SCAN+rVV10, the best at each charge that the defect held. A relaxation stops, often at its first step in the second functional, once it is predicted to gain under 4 meV more in the first or 8 meV in the second, and that gain is counted. One that runs out of steps may have up to 50 meV left. The size correction (after Kumagai and Oba) uses a static permittivity of 9.2 to 10.1 by axis.", "At a charge of 0 or above, the vacancy's holes can bond the anions around it in many ways. So further starting structures brought those anions together, or moved one towards the empty site. The most promising new structures, if any, were also relaxed in r²SCAN+rVV10, and count where it finds them clearly lower. A still lower one isn't ruled out.", "The remaining notes are on the crystal's structure and ground state.", "The gap in r²SCAN+rVV10 is typically 20 to 30% too narrow, by our tests.", "With spin–orbit coupling a gap in r²SCAN+rVV10 is usually too narrow, so it needn't be nearer the real one than the gap without."], "caution": "Some of these results are doubtful; see the notes after them.", "structure": {"cell": {"a": 6.198, "c": 12.212}, "sites": [["Mg", "2a", 0, 0, 0], ["In", "2c", 0, 0.5, 0.25], ["Al", "2b", 0, 0, 0.5], ["Te", "8g", 0.2144, 0.2608, 0.6303]], "relaxed_in": "r²SCAN+rVV10", "starting_structure": "a calculated one, made by putting other elements into a structure from the Materials Project or the Crystallography Open Database and relaxing it with the learned potential PET-OMat"}, "values": {"host_band_gap_eV": 2.18, "stable_charges": [1, 0, -1, -2], "further_charges_may_be_stable": true, "transition_levels": [{"charges": "+1/0", "above_valence_band_eV": 0.38, "below_conduction_band_eV": 1.8}, {"charges": "0/-1", "above_valence_band_eV": null, "below_conduction_band_eV": null}, {"charges": "-1/-2", "above_valence_band_eV": 1.09, "below_conduction_band_eV": 1.09, "kind": "hole localised at the defect"}], "formation_energy_with_fermi_level_at_valence_band_top_eV": {"+4": 1.89, "+3": 1.44, "+1": 1.13, "0": 1.51, "-1": 2.03, "-2": 3.12}, "formation_energy_with_fermi_level_in_mid_gap_eV": 0.94, "growth_for_these_energies": {"favours_the_defect": "most", "chemical_potentials_from_elements_at_0_K_eV": {"Mg": -2.16}, "in_equilibrium_with": ["solid Al₂Te₅ from the Materials Project", "solid In₂Te₃ from our own calculations"]}, "opposite_growth": {"chemical_potentials_from_elements_at_0_K_eV": {"Mg": -1.59}, "in_equilibrium_with": ["solid MgAl₂Te₄ (structure by analogy)", "solid InTe (structure by analogy)", "solid MgTe from the Materials Project"], "adds_to_formation_energy_eV": 0.56}, "unpaired_electrons": {"+1": 1, "0": 0, "-1": 1, "-2": 0}, "capture_of_a_carrier": {"charge_before": -1, "captures": "electron", "zero_phonon_line_eV": 1.09, "relaxation_energy_eV": 0.31, "mean_phonon_energy_meV": 19, "huang_rhys_factor": 16.4, "classical_barrier_to_nonradiative_capture_eV": 0.49, "emission_peak_if_radiative_eV": 0.78, "emission_width_at_300_K_eV": 0.31}}, "ground_state": {"method": "r²SCAN+rVV10", "program": "our DFT code", "energy_above_hull_meV_per_atom": 0, "magnetic_order": "none"}, "notes_on_the_results": {"notes": ["Aligned by the mean electrostatic potential, HSE06's valence-band top lies 0.25 eV below r²SCAN+rVV10's, and its conduction-band bottom 0.18 eV above r²SCAN+rVV10's, whose gap is 1.75 eV with the supercell's settings. These values leave out spin–orbit coupling, which narrows the ground state's gap by 0.24 eV. Unless it is said below, a deep level stays put while those edges move, so its depth changes by that edge's shift.", "The level (0/−1) isn't settled, since if the localised hole comes out too deep, it comes out too near the valence band. The crossing (0/−2) doesn't depend on that, and lies 0.81 eV above the valence-band top. At the level (−1/−2) the hole is localised on a pair of Te that were 4.11 Å apart. Its energy is taken from the orbital that it empties, in the distorted cell with that orbital filled, since r²SCAN would spread it out, and moves with the valence-band top from r²SCAN to HSE06.", "At a charge of −2, its 4 nearest Te (at first 2.80 Å away) move about 0.25 Å inwards. At a charge of 0, one Te atom nearby moves 1.3 Å towards the site, and then has 1 Al at 2.80 Å, 1 Te at 2.95 Å and 1 In at 2.96 Å. At a charge of +1, with one unpaired electron and 69% of the atoms' spin on two Te, one Te atom nearby moves 1.3 Å towards the site, and then has 1 Al at 2.78 Å, 1 Te at 2.94 Å and 1 In at 2.98 Å. At a charge of −1 the defect has the localised hole. It is shared by two Te, which close from 4.11 to 3.64 Å and hold 37% and 35% of its orbital.", "At a charge of +2 it or the atoms near it can rearrange, but the best such structure that was found misses being stable by 0.06 eV where it comes nearest: one Te atom nearby moves 1.2 Å towards the site, and then has 1 Al at 2.75 Å, 1 Te at 2.96 Å and 1 In at 2.98 Å, while one other Te atom moves 1.2 Å towards the site, and 4 atoms have between them formed 2 Te–Te bonds of 2.95 Å.", "At a charge of −1 the defect can capture an electron from the conduction-band bottom, which frees 1.09 eV. The atoms then move, by 7.0 amu^½ Å in mass-weighted distance, and give 0.31 eV to phonons, so the emission peaks at 0.78 eV. Of that relaxation, 0.03 eV is the correction for the cell's size, mostly for the ions' polarisation beyond it. The motion and its forces are only those within the cell. By the forces that set off that motion, the phonons' mean energy is 19 meV, and so the Huang–Rhys factor is 16. That makes the band 0.18 eV wide at half its height in the cold, and 0.31 eV at 300 K. The two states' parabolas cross 0.49 eV up, which is the classical barrier to capture without light. Any error in HSE06's gap passes into these energies. Stiff modes rule the phonons' mean energy, so the Huang–Rhys factor is a lower bound. In our tests in GaN, this method's emission peaks were 0.15 to 0.9 eV too low.", "With the Fermi level at the valence-band top, In on Mg's site and a distant vacancy of In together cost 1.1 eV less, so there this vacancy may turn into such a pair.", "These numbers aren't settled, and are only for information. With the Fermi level at the valence-band top, the formation energy came out at 1.19 eV at a charge of +2. Counted from the valence-band top, the runs put the level (0/−1) at 0.52 eV.", "With the Fermi level less than 0.62 eV below the conduction-band bottom its energy is below zero, so it would form until it had pushed the Fermi level back.", "The size correction reaches 1.9 eV, so the energy at a charge of +4 is less sure. The charges 0 and −1 are stable by 0.29 eV at most, which is within this method's error, so they may not all be stable. Only the nearest neighbours are listed, so longer bonds may be left out."]}, "run_times": {"this_property": ["Our DFT code, r²SCAN single point, 2 runs (7 atoms): 9 s (36 k-points) and 17 s (200 k-points) on 4 vCPUs (AMD EPYC).", "Our DFT code, r²SCAN single point with band energies, 2 runs (7 atoms, 36 k-points): 12 s (bands at 27 k-points) and 20 s (bands at 62 k-points) on 4 vCPUs (AMD EPYC).", "Our DFT code, HSE06 single point with band energies (7 atoms, 4×4×4 k-mesh, bands at 2 k-points): 43 s on 16 vCPUs (AMD EPYC).", "Our DFT code, r²SCAN single point with band energies (7 atoms, 75 k-points, bands at 4 k-points): 11 s on 4 vCPUs (Intel Xeon 6975P-C).", "Our DFT code, r²SCAN DFPT Γ-point phonons, permittivity and Born charges with their ground state (7 atoms, 75 k-points, 7×7×7 k-mesh for the density and further k-points of its own for the field's response): 2.9 min on 4 vCPUs (AMD EPYC).", "pydefect, finite-size charge corrections, 39 runs: 2 to 3 s each on 4 vCPUs, summing to 1.7 min.", "Its runs, timed or not, include those on the perfect crystal, and any on an element, but not those behind its hull of competing phases."]}}